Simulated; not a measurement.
{"formula": "VMn5Ga2", "space_group": "I4/mmm", "property": "magnetocrystalline anisotropy and orbital moments", "method": {"name": "r²SCAN with spin–orbit coupling, in the projected form, by second variation, summed by tetrahedra, without the spins' canting", "program": "dft", "known_error": "On 20 ferromagnetic metals in our tests, given their measured structures and orders, it had the measured easy direction for 16 and the anisotropy constant within a factor of two for 10, but another order can reverse its sign. r²SCAN has no unique form for spins that can tilt. On 60 random magnets with small cells, in the DFT code but with smearing, older PAW data and coarser k-meshes, the spin–orbit part in its multicollinear form, which we trust less, differed from the projected form's by a median of 21%, and had the other sign for 6."}, "notes": ["The anisotropy field is 2K/M, the magnetic hardness is √(K/μ₀M²), and the bound on the energy product is for a coercivity as large as that field.", "The anisotropy is for 0 K, and includes the dipolar energy. We haven't tested the orbital moments against measurements.", "The remaining notes are on the crystal's structure and ground state.", "r²SCAN can give a metal moments that are too large, or that the real one lacks, and can choose the wrong order.", "r²SCAN's large moments on Mn made several metals' volumes over 5% too large in our tests."], "structure": {"cell": {"a": 4.401, "c": 11.83}, "sites": [["V", "2a", 0, 0, 0], ["Mn", "2b", 0, 0, 0.5], ["Mn", "8g", 0, 0.5, 0.1227], ["Ga", "4e", 0, 0, 0.2484]], "relaxed_in": "r²SCAN", "starting_structure": "a calculated one from the Alexandria database"}, "values": {"anisotropy_constant_MJ_per_m3": 0.34, "anisotropy_energy_meV_per_magnetic_atom": 0.04, "easy_axis": "c", "direction_is_clear_of_the_k_point_error": true, "anisotropy_field_T": 1.0, "magnetic_hardness_parameter": 0.8, "bound_on_the_energy_product_kJ_per_m3": 132, "spin_magnetisation_T": 0.82, "orbital_moments_μB": {"spins along c": {"V": -0.022, "Mn1": 0.007, "Mn2": 0.011, "Ga": -0.004}, "spins along a": {"V": -0.023, "Mn1": 0.008, "Mn2": 0.01, "Ga": -0.001}}}, "ground_state": {"method": "r²SCAN", "program": "dft", "energy_above_hull_meV_per_atom": 52, "magnetic_order": "ferrimagnetic"}, "notes_on_the_results": {"notes": ["In the calculated order, spins are opposed in all of the Mn1–Mn2 pairs at 2.64 Å and in all of the Mn2–V pairs at 2.64 Å. An element's sites are numbered as they come in the structure. The real crystal's pattern can be another.", "Spin–orbit coupling is added to the collinear state by second variation. In r²SCAN the spin moments within atomic spheres are V −2.04, Mn1 −3.73, Mn2 3.56, Ga −0.12 μB. The magnetic atoms are taken to be those of V, Mn1 and Mn2.", "The easy axis is c. Spins at right angles to it, along a, cost 0.040 meV per magnetic atom more, so K = 0.337 MJ/m³, to within about 0.009 from the k-points and how they are summed.", "In meV per magnetic atom, the energy along a less that along c is made of +0.0367 from spin–orbit coupling in second variation with smearing, +0.0020 from removing the smearing and +0.0014 from the dipolar fields between the atoms (without a sample's shape). Half the change in each element's spin–orbit energy is V −0.0040, Mn +0.0367, Ga +0.0040. That splits what two elements cause together equally between them, and would add up to the first part if second order were exact.", "Orbital moments are means over a site's atoms, projected on orthogonalised (Löwdin) atomic orbitals, in second variation, and positive where parallel to the atom's spin.", "The dipolar part is summed over the spin density of the run without spin–orbit coupling. It leaves out each atom's field on itself, taking an atom to be all the points that lie nearest to it. With touching spheres as the atoms, it would be +0.0015 meV per magnetic atom, in place of +0.0014.", "In its projected form, r²SCAN sees the spin density only along the direction that is being tested, so a tilt of the spins away from that direction has no exchange field. Symmetry lets the spins cant when they lie along some of these directions. The projected form leaves out the energy of that canting, which can exceed the whole anisotropy, and reverse its sign.", "The finest k-mesh has 3,456 points. The directions' energies are summed on it by tetrahedra, which have no smearing but converge more slowly with the k-mesh. The density, the spin and orbital moments and the elements' shares have a Gaussian smearing of 0.1 eV. The PAW data and the cutoff, of 528 eV, are the defaults of the DFT code."]}, "run_times": {"this_property": ["r²SCAN single point (8 atoms, 432 k-points, spin-polarised): 44 s on 4 vCPUs (Intel Xeon).", "NumPy and SciPy, dipolar sum over the spin density: 9 s on 4 vCPUs (Intel Xeon).", "r²SCAN single point with force-theorem magnetic anisotropy, continued from the converged state (8 atoms, 432 k-points, 3,456-point k-mesh for the non-self-consistent bands, spin-polarised): 7.0 min on 4 vCPUs (Intel Xeon).", "Together these used 31 vCPU-minutes."]}}